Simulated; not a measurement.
{"title": "Ga (adatom) + Al (top layer) → Ga (top layer) + Al (adatom), on AlAs(110), with its path", "sort": "an adatom's exchange into the top layer", "process": "epitaxy on AlAs from the vapour, or its doping, pretreatment or contamination", "equation": "Ga (adatom) + Al (top layer) → Ga (top layer) + Al (adatom)", "surface": "AlAs(110): unreconstructed, and the face of cleavage rather than the usual one of growth. It is clean. Before the step it holds one adatom, in the lowest place that was found outside the top layer. The displaced atom ends wherever the lowest path that was found leaves it, which needn't be its own lowest place.", "series": [{"series": "an adatom's exchange into the top layer, as the crystal changes (dopant: Ga; its sublattice: cation sites; face: (110); cover: none)", "what_changes": "the crystal", "here": "AlAs"}, {"series": "an adatom's exchange into the top layer, as the dopant changes (its sublattice: cation sites; crystal: AlAs; face: (110); cover: none)", "what_changes": "the dopant", "here": "Ga"}], "method": {"slab": "The slab has 5 atomic layers, and was built at the bulk's r²SCAN+rVV10 lattice constants. Its lowest layer is held, as is the underside's ending of H. The top's reconstruction and cover were chosen, and weren't tested against others. For this record DFT relaxed all but the 24 held atoms of the slab's 73 (Al₃₀GaAs₃₀H₁₂), in a periodic cell of 12.02 by 11.33 Å at 90° (1.36 nm²) that is 22.5 Å high.", "dft": "Plane-wave PAW DFT in our DFT code, with a cutoff of 510 eV (around which the plane waves fade out), a 2×2 mesh of k-points shifted from Γ by 0.5 and 0.5 of a step, Gaussian smearing of 0.02 eV and a dipole correction. Structures were converged on r²SCAN+rVV10's own forces, to 0.03 eV/Å unless a doubt says otherwise, by our optimiser, in which a learned potential only chooses the next point. Each energy is then a single point with a search for lower electronic states, magnetic ones included. The values in HSE06-D3(BJ), rev-vdW-DF2 and RPBE are such single points on r²SCAN+rVV10's structures, and not those methods' own minima or saddles. RPBE has no dispersion term, so can put a state that dispersion binds, as it does a large adsorbed molecule, far too high.", "search": "Paths were searched with the potential PET-MAD (PET-MAD-S 1.6, learned from r²SCAN without spin), with D3(BJ) added. It relaxed 28 chains of images to 7 given ends, and found 27 paths, repeats included. 2 of the lowest paths were then tried in DFT. The record gives one that runs downhill from the gas if there is one, and otherwise the lowest, preferring those without side reactions. Each saddle has a negative curvature in DFT, and was followed down on both sides. A lower path, or another reaction altogether, may exist.", "zero_point_terms": "They are harmonic, from the vibrations of 7 atoms at and around the reacting bonds, with all the others held. Each is for r²SCAN+rVV10's own states, and needn't suit a method whose value is between others.", "warnings": "The optimiser's points go through the program's interface for dynamics, which can warn of a trajectory's energy whenever the search jumps to an unrelated structure. A real change of electronic state at a given structure shows against its single point, and is then listed as a doubt."}, "known_errors": ["This sort of step hasn't been checked against measurements. Where 17 of our saddles' energies from the gas were set against experiments, mostly for small molecules on silicon and metals, r²SCAN+rVV10 was off by 0.38 eV on average (70% of their mean size), and too low in 16. On the same structures the error was 0.30 eV (55%) in rev-vdW-DF2, 0.28 eV (51%) in RPBE.", "In 94 random steps of this kind, a second search with two to four times the tries found a path more than 0.1 eV lower, or one with no barrier, in 6, where barriers averaged 1.0 eV. Six slower ones hadn't ended, and neither search can find a mechanism that wasn't among its routes.", "On our structures, mostly of non-metals, VASP's single points repeated 133 of r²SCAN+rVV10's barriers to 0.008 eV on average (1% of their mean size), and 159 reaction energies to 0.012 eV (1%). A finer k-mesh moved such values by under 0.01 eV on average (under 1%), and by 0.17 eV at most.", "Energies are electronic ones, extrapolated to no smearing, with no zero-point, thermal or entropy terms and no spin–orbit coupling. They hold for this slab and coverage, and the slab's size wasn't varied for this case."], "reacting_bonds": {"site_and_mechanism": "the Ga adatom takes a top Al atom's place, and pushes it out onto the surface"}, "outcome": "4 saddles were found on the path.", "values": [{"quantity": "barrier", "definition": "The energy of saddle 3 less that of the surface before the step. It's the path's largest rise from a minimum to a later saddle.", "eV": {"r²SCAN+rVV10": 1.44, "HSE06-D3(BJ)": 1.48, "rev-vdW-DF2": 1.33, "RPBE": 1.35}, "agreement": "The slab's 3 methods with dispersion span 0.15 eV, or 10% of r²SCAN+rVV10's value.", "zero_point_term_to_add_eV": {"r²SCAN+rVV10": -0.01}}, {"quantity": "reverse barrier", "definition": "The energy of saddle 3 less that of the path's end. It's the largest such rise on the way back from the path's end.", "eV": {"r²SCAN+rVV10": 0.8, "HSE06-D3(BJ)": 0.86, "rev-vdW-DF2": 0.64, "RPBE": 0.73}, "agreement": "The slab's 3 methods with dispersion span 0.22 eV, or 27% of r²SCAN+rVV10's value.", "zero_point_term_to_add_eV": {"r²SCAN+rVV10": -0.01}}, {"quantity": "reaction energy", "definition": "The energy of the path's end less that of the surface before the step. It's negative where the step releases energy. The product is the minimum in which this path ends, and may not be the lowest.", "eV": {"r²SCAN+rVV10": 0.64, "HSE06-D3(BJ)": 0.62, "rev-vdW-DF2": 0.69, "RPBE": 0.62}, "agreement": "The slab's 3 methods with dispersion agree on the sign, and span 0.07 eV, or 11% of r²SCAN+rVV10's value. RPBE, without dispersion, has the same sign as r²SCAN+rVV10.", "zero_point_term_to_add_eV": {"r²SCAN+rVV10": 0.0}}], "rate_constants": {"about": "log₁₀ of rates in s⁻¹ over one saddle at one site, by harmonic transition-state theory. Each takes its method's energies, and r²SCAN+rVV10's quantum vibrations of the atoms that the zero-point terms cover, with those under 50 cm⁻¹ raised to that. The spread is that of the methods with dispersion. It isn't the whole error, since tunnelling, other paths, anharmonic motion and the other atoms' entropy are left out. None is given where a barrier is too low for the theory, or from a molecule that the method binds by under 3kT. They haven't been checked against measurements, and aren't rates of growth or etching.", "tables": [{"of": "From the surface before the step over saddle 3.", "rates": [{"celsius": 400, "log10_per_second": {"r²SCAN+rVV10": 1.8, "HSE06-D3(BJ)": 1.5, "rev-vdW-DF2": 2.6, "RPBE": 2.5}, "spread_in_decades": 1.1}, {"celsius": 550, "log10_per_second": {"r²SCAN+rVV10": 3.8, "HSE06-D3(BJ)": 3.6, "rev-vdW-DF2": 4.4, "RPBE": 4.4}, "spread_in_decades": 0.8}, {"celsius": 700, "log10_per_second": {"r²SCAN+rVV10": 5.2, "HSE06-D3(BJ)": 5.0, "rev-vdW-DF2": 5.7, "RPBE": 5.6}, "spread_in_decades": 0.7}]}, {"of": "Backwards from the path's end over saddle 3.", "rates": [{"celsius": 400, "log10_per_second": {"r²SCAN+rVV10": 7.3, "HSE06-D3(BJ)": 6.8, "rev-vdW-DF2": 8.4, "RPBE": 7.8}, "spread_in_decades": 1.6}, {"celsius": 550, "log10_per_second": {"r²SCAN+rVV10": 8.3, "HSE06-D3(BJ)": 8.0, "rev-vdW-DF2": 9.3, "RPBE": 8.8}, "spread_in_decades": 1.3}, {"celsius": 700, "log10_per_second": {"r²SCAN+rVV10": 9.1, "HSE06-D3(BJ)": 8.8, "rev-vdW-DF2": 9.9, "RPBE": 9.4}, "spread_in_decades": 1.1}]}]}, "notes": ["Where two minima follow each other on the path, the saddle between them wasn't located. They can differ in conformation or in bonding.", "HSE06-D3(BJ)'s values are less sure, since the program warned of the surface before the step (dispersion reference change)."], "states": {"about": "All of these are r²SCAN+rVV10's, unless a key names another method. An atom's number is its place in the cell, and a bonded neighbour is any atom within about 1.3 times the sum of the covalent radii, which at a saddle can be a mere contact. Energies count from the surface before the step, with any arriving gas far away. An imaginary wavenumber is from DFT's curvature along a direction that the optimiser's model gave, so its size is a lower limit. Atoms' moments are Hirshfeld's. A slab's gap and edges are those of the whole thin slab at its k-points, surface states and underside included, so they aren't the material's own. Those points omit Γ, so they can overstate even the slab's gap, and serve only to compare states. The dipole is the whole cell's, and is positive where its positive end is on top.", "in_order": [{"state": "the surface before the step", "is": "a minimum", "energy_eV": 0.0, "bonded_neighbours_Å": {"Al8": "As5 2.44, As4 2.44, As20 2.46, Ga73 2.86", "Ga73": "Al8 2.86, Al9 2.87, As11 2.89"}, "bader_charges_e": {"Al8": 1.82, "Ga73": 0.15}, "moments_muB": {"cell": 1.0, "Ga73": 0.32, "Al8": 0.18, "Al9": 0.18}, "gap_eV": {"r²SCAN+rVV10": 0.94, "HSE06-D3(BJ)": 1.13}, "band_edges_from_the_vacuum_eV": {"r²SCAN+rVV10": {"highest_filled": -4.97, "lowest_empty": -4.03}, "HSE06-D3(BJ)": {"highest_filled": -5.02, "lowest_empty": -3.89}}, "dipole_e_Å": 0.16}, {"state": "the path's start", "is": "a minimum", "energy_eV": 0.0}, {"state": "saddle 1", "is": "a saddle", "energy_eV": 0.16, "imaginary_wavenumber_per_cm": 38, "bonded_neighbours_Å": {"Al8": "As20 2.45, As4 2.46, As5 2.48, Ga73 2.76", "Ga73": "Al8 2.76, As11 2.84"}, "bader_charges_e": {"Al8": 1.77, "Ga73": 0.16}, "moments_muB": {"cell": 1.0, "Ga73": 0.46, "Al8": 0.24}, "gap_eV": {"r²SCAN+rVV10": 0.77, "HSE06-D3(BJ)": 1.01}, "dipole_e_Å": 0.18, "other_bonds_since_the_reactants": "Al9–Ga73 parted"}, {"state": "intermediate 1", "is": "a minimum", "energy_eV": 0.03, "other_bonds_since_the_reactants": "As10–Ga73 formed, and Al9–Ga73 parted"}, {"state": "saddle 2", "is": "a saddle", "energy_eV": 0.16, "imaginary_wavenumber_per_cm": 37, "bonded_neighbours_Å": {"Al8": "As20 2.45, As5 2.46, As4 2.47, Ga73 2.76", "Ga73": "Al8 2.76, As10 2.83"}, "bader_charges_e": {"Al8": 1.77, "Ga73": 0.16}, "moments_muB": {"cell": 1.0, "Ga73": 0.46, "Al8": 0.24}, "gap_eV": {"r²SCAN+rVV10": 0.76, "HSE06-D3(BJ)": 1.0}, "dipole_e_Å": 0.18, "other_bonds_since_the_reactants": "As10–Ga73 formed, and Al9–Ga73 and As11–Ga73 parted"}, {"state": "intermediate 2", "is": "a minimum", "energy_eV": 0.0, "other_bonds_since_the_reactants": "Al7–Ga73 and As10–Ga73 formed, and Al9–Ga73 and As11–Ga73 parted"}, {"state": "saddle 3", "is": "a saddle", "energy_eV": 1.44, "imaginary_wavenumber_per_cm": 117, "bonded_neighbours_Å": {"Al8": "As5 2.44, As20 2.52, Ga73 2.49", "Ga73": "As4 2.46, Al8 2.49"}, "bader_charges_e": {"Al8": 1.44, "Ga73": 0.1}, "moments_muB": {"cell": 1.0, "Al8": 0.29, "Ga73": 0.19, "As5": 0.11}, "gap_eV": {"r²SCAN+rVV10": 0.51, "HSE06-D3(BJ)": 0.74}, "dipole_e_Å": 0.09, "other_bonds_since_the_reactants": "As4–Ga73 formed, and As4–Al8, Al9–Ga73 and As11–Ga73 parted"}, {"state": "intermediate 3", "is": "a minimum", "energy_eV": 0.72, "other_bonds_since_the_reactants": "As4–Ga73, As5–Ga73, Al8–Al9, Al8–As11 and As20–Ga73 formed, and As4–Al8, As5–Al8, Al8–As20, Al9–Ga73 and As11–Ga73 parted"}, {"state": "saddle 4", "is": "a saddle", "energy_eV": 0.89, "imaginary_wavenumber_per_cm": 62, "bonded_neighbours_Å": {"Al8": "As11 2.71, Al9 2.73", "Ga73": "As5 2.39, As4 2.41, As20 2.44"}, "bader_charges_e": {"Al8": 0.33, "Ga73": 0.66}, "moments_muB": {"cell": 1.0, "Al8": 0.51, "Al9": 0.19}, "gap_eV": {"r²SCAN+rVV10": 0.71, "HSE06-D3(BJ)": 0.96}, "dipole_e_Å": 0.14, "other_bonds_since_the_reactants": "As4–Ga73, As5–Ga73, Al8–Al9, Al8–As11 and As20–Ga73 formed, and As4–Al8, As5–Al8, Al8–As20, Al8–Ga73, Al9–Ga73 and As11–Ga73 parted"}, {"state": "intermediate 4", "is": "a minimum", "energy_eV": 0.69, "other_bonds_since_the_reactants": "As4–Ga73, As5–Ga73, Al8–Al9, Al8–As11, Al8–As12 and As20–Ga73 formed, and As4–Al8, As5–Al8, Al8–As20, Al8–Ga73, Al9–Ga73 and As11–Ga73 parted"}, {"state": "the path's end", "is": "a minimum", "energy_eV": 0.64, "bonded_neighbours_Å": {"Al8": "As11 2.59, As12 2.66, As21 2.96, Al9 2.63", "Ga73": "As5 2.40, As4 2.41, As20 2.42"}, "bader_charges_e": {"Al8": 0.72, "Ga73": 0.68}, "moments_muB": {"cell": 1.0, "Al2": 0.24}, "gap_eV": {"r²SCAN+rVV10": 0.59, "HSE06-D3(BJ)": 0.68}, "dipole_e_Å": 0.19, "other_bonds_since_the_reactants": "As4–Ga73, As5–Ga73, Al8–Al9, Al8–As11, Al8–As12, Al8–As21 and As20–Ga73 formed, and As4–Al8, As5–Al8, Al8–As20, Al8–Ga73, Al9–Ga73 and As11–Ga73 parted"}]}, "structures": {"about": "Positions in Å of the reacting groups and the atoms that hold them, with the vacuum along +z. The slab is periodic in its plane, so two bonded atoms may be printed a cell apart. The minima and saddles are r²SCAN+rVV10's.", "the path's start": "As4 2.01 4.05 15.56; As5 6.01 3.93 15.47; Al8 4.04 5.31 15.07; Al9 7.98 5.30 15.05; As10 1.99 9.65 15.52; As11 6.01 9.69 15.41; As12 10.03 9.65 15.52; As20 4.02 7.01 13.29; As21 8.00 7.01 13.29; Ga73 5.99 6.95 16.32", "saddle 1": "As4 2.04 4.07 15.55; As5 6.02 4.07 15.54; Al8 4.02 5.47 15.13; Al9 8.03 5.17 14.86; As10 1.99 9.63 15.51; As11 5.96 9.65 15.41; As12 10.02 9.63 15.53; As20 3.99 7.00 13.22; As21 8.01 7.02 13.29; Ga73 5.10 7.35 16.84", "saddle 2": "As4 2.00 4.07 15.54; As5 5.97 4.08 15.55; Al8 3.99 5.48 15.14; Al9 7.98 5.18 14.87; As10 2.05 9.65 15.41; As11 6.02 9.63 15.51; As12 10.01 9.63 15.53; As20 4.02 7.00 13.22; As21 8.01 7.02 13.30; Ga73 2.91 7.36 16.84", "saddle 3": "As4 1.82 3.89 15.61; As5 6.04 4.06 15.54; Al8 5.17 6.34 15.37; Al9 8.04 5.13 14.84; As10 1.98 9.66 15.51; As11 5.99 9.59 15.44; As12 10.01 9.65 15.52; As20 4.01 7.00 13.25; As21 8.00 7.02 13.29; Ga73 2.76 6.13 15.97", "saddle 4": "As4 1.98 4.01 15.52; As5 6.00 4.05 15.53; Al8 6.80 7.45 16.76; Al9 7.97 5.53 15.19; As10 1.99 9.62 15.54; As11 6.07 9.66 15.38; As12 10.04 9.63 15.51; As20 4.01 7.02 13.29; As21 8.03 6.99 13.22; Ga73 3.99 5.17 14.88", "the path's end": "As4 1.99 4.01 15.54; As5 6.03 4.04 15.56; Al8 8.02 7.94 16.02; Al9 8.02 5.45 15.18; As10 2.00 9.55 15.62; As11 6.15 9.67 15.52; As12 9.94 9.68 15.39; As20 4.00 7.00 13.32; As21 7.96 7.01 13.21; Ga73 4.02 5.14 14.87"}, "run_times": ["relaxations with the learned potential PET-MAD and D3(BJ), 5 runs (73 atoms): 61 to 87 s each on 8 vCPUs (AMD EPYC, Intel Xeon).", "r²SCAN+rVV10 relaxation in our DFT code, with the learned potential PET-MAD choosing the steps, 4 runs (73 atoms): 265 to 489 s each on 16 vCPUs (AMD EPYC).", "r²SCAN+rVV10 single point in our DFT code, with a search for lower electronic states, 14 runs (73 atoms): 117 to 476 s each on 16 vCPUs (AMD EPYC, Intel Xeon).", "search for the step's paths with the learned potential PET-MAD and D3(BJ) (73 atoms): 4,916 s on 16 vCPUs (AMD EPYC).", "r²SCAN+rVV10 search for saddles and their ends in our DFT code, with the learned potential PET-MAD choosing the steps (73 atoms): 16,341 s on 16 vCPUs (AMD EPYC).", "rev-vdW-DF2 single point in our DFT code, with a search for lower electronic states (73 atoms): 187 s on 16 vCPUs (Intel Xeon).", "RPBE single point in our DFT code, with a search for lower electronic states (73 atoms): 164 s on 16 vCPUs (AMD EPYC).", "HSE06-D3(BJ) single point in our DFT code, with a search for lower electronic states (73 atoms): 21 s on one H200.", "rev-vdW-DF2 single points on 5 structures in our DFT code, with a search for lower electronic states (73 atoms): 781 s on 16 vCPUs (AMD EPYC).", "RPBE single points on 5 structures in our DFT code, with a search for lower electronic states (73 atoms): 563 s on 16 vCPUs (AMD EPYC).", "HSE06-D3(BJ) single points on 5 structures in our DFT code, with a search for lower electronic states (73 atoms): 102 s on one H200.", "r²SCAN+rVV10 force constants by finite differences in our DFT code, 6 runs (73 atoms): 1,041 to 1,509 s each on 16 vCPUs (AMD EPYC)."]}